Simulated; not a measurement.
{"formula": "WMoS4", "space_group": "P-6m2", "property": "point defect", "of": {"defect": "F on S's site", "site": ["S", "2g", 0, 0, 0.3751]}, "method": {"name": "HSE06 supercell at one k-point, with the atoms held where r²SCAN+rVV10 left them after a search in PBEsol, and corrected for its size", "program": "VASP 6.6.1, with our DFT code for the band gap and the permittivities, and pydefect 0.10.1 for the correction", "known_error": "Twenty donors' levels were 0.13 eV from measured ones on average, but the eight deeper than 0.1 eV were 0.3 off and the worst 1.2."}, "notes": ["Only the nearest neighbours are listed, so longer bonds may be left out."], "caution": "Some of these results are doubtful; see the notes after them.", "structure": {"cell": {"a": 3.171, "c": 12.464}, "sites": [["W", "1a", 0, 0, 0], ["Mo", "1d", "1/3", "2/3", 0.5], ["S", "2g", 0, 0, 0.3751], ["S", "2h", "1/3", "2/3", 0.1253]], "relaxed_in": "r²SCAN+rVV10", "starting_structure": "a calculated one from the Alexandria database"}, "values": {"host_band_gap_eV": 1.37, "stable_charges": [1, 0], "transition_levels": [{"charges": "+1/0", "above_valence_band_eV": 0.38, "below_conduction_band_eV": 0.99}]}, "ground_state": {"method": "r²SCAN+rVV10", "program": "our DFT code", "energy_above_hull_meV_per_atom": 0, "magnetic_order": "none"}, "notes_on_the_results": {"notes": ["Charges from +1 to −1 were calculated, in a supercell of 54 atoms whose images lie 9.5 Å apart. There, at one mean-value k-point, away from Γ, VASP relaxed eleven defect structures with PBEsol, and then, with r²SCAN+rVV10, the best at each charge that the defect held. A relaxation stops, often at its first step in the second functional, once it is predicted to gain under 4 meV more in the first or 8 meV in the second, and that gain is counted. One that runs out of steps may have up to 50 meV left. The size correction (after Kumagai and Oba) uses a static permittivity of 5.6 to 14.1 by axis. Of three sites it is on the one that is lowest at a charge of +1, by 0.00 and 0.13 eV in PBEsol. Its other charges were started only there, and on another site its levels may differ. Of the four sites that S has, only three were calculated.", "VASP then ran HSE06 on three of the defect's structures and on the perfect cell, with the atoms held. Those are the states that were stable in r²SCAN or might become so, and the hybrid hasn't tested any other charge. The valence-band top is the perfect cell's highest level, moved by r²SCAN's step from its k-point to the true top, and the gap of 1.4 eV is HSE06's by our DFT code. These values leave out spin–orbit coupling, which narrows the ground state's gap by 0.02 eV.", "As the Fermi level rises through the gap, the defect's charge goes from +1 to 0. (+1/0) lies 0.38 eV above the valence-band top and 0.99 eV below the conduction-band bottom. No negative state was found to be stable in the gap (though the crossing (0/−1) lies only 0.08 eV inside the conduction band).", "Counting from the valence-band top, the study from r²SCAN+rVV10's energies, in the same gap, has (+1/0) at 0.50 eV; (0/−1) at 1.36 eV.", "At a charge of +1, it has 3 Mo at 2.21 Å, where S had 3 Mo at 2.40 Å, and lies 0.3 Å off the site. At a charge of 0, with one unpaired electron and 76% of the atoms' spin on one Mo, it has 2 Mo at 2.15 Å, where S had 3 Mo at 2.40 Å (of which 1 Mo is now 2.66 Å away), and lies 0.3 Å off the site.", "The remaining notes are on the crystal's structure and ground state.", "The crystal's relaxation began in space group P3m1 with 6 atoms in the primitive cell, and ended within 0.03 Å of the higher symmetry of space group P-6m2.", "At its size, the gap in r²SCAN+rVV10 is typically 20 to 40% too narrow, by our tests, and can be under half the real one."]}, "run_times": {"this_property": ["Our DFT code, r²SCAN single point, 2 runs (6 atoms): 5 s (98 k-points) and 8 s (432 k-points) on 4 vCPUs (AMD EPYC).", "Our DFT code, r²SCAN single point with band energies, 3 runs (6 atoms, 225 k-points): from 5 s (bands at 17 k-points) to 13 s (bands at 179 k-points) on 4 vCPUs (AMD EPYC), summing to 24 s.", "Our DFT code, HSE06 single point with band energies (6 atoms, 225 k-points, bands at 1 k-point): 37 s on 16 vCPUs (AMD EPYC).", "Our DFT code, HSE06 single point (6 atoms, 225 k-points): 27 s on 16 vCPUs (AMD EPYC).", "Our DFT code, r²SCAN DFPT Γ-point phonons, permittivity and Born charges with their ground state (6 atoms, 225 k-points, 4,704-point non-uniform k-mesh for the field's response in a reduced basis): 7.6 min on 16 vCPUs (AMD EPYC).", "pydefect, finite-size charge corrections, 12 runs: 2 to 5 s each on 4 vCPUs (AMD EPYC), summing to 40 s.", "Its runs, timed or not, include those on the perfect crystal, and the semilocal search for the defect's structures."]}}